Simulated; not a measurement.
{"formula": "NaPdPaTe3", "space_group": "Cmcm", "property": "band gap", "method": {"name": "HSE06, without phonons or spin–orbit coupling, but for the values that name the coupling", "program": "dft", "known_error": "In our three tests on gaps that end in an empty f level, HSE06 without spin–orbit coupling lay 0 to 1.1 eV above the measured optical gap."}, "notes": ["HSE06's band edges were sought on its k-mesh, at points where the ground state's bands lie at or near their edges, and where its own levels pointed to a narrower gap. So a place that symmetry doesn't fix is usually taken from those bands, and is only rough.", "The change that spin–orbit coupling makes to the gap is from HSE06 made self-consistent with it.", "Coordinates of k are in the reciprocal axes of the conventional cell.", "The remaining notes are on the crystal's structure and ground state.", "Few compounds of Pa have been made, so a missing competing phase is likelier than usual.", "The ground state's two gaps alone don't show whether spin–orbit coupling has inverted the bands."], "structure": {"cell": {"a": 4.224, "b": 14.729, "c": 10.926}, "sites": [["Na", "4c", 0, 0.2345, 0.25], ["Pd", "4c", 0, 0.5252, 0.25], ["Pa", "4a", 0, 0, 0], ["Te", "4c", 0, 0.911, 0.25], ["Te", "8f", 0, 0.359, 0.5607]], "relaxed_in": "r²SCAN+rVV10", "starting_structure": "a calculated one from the Alexandria database"}, "values": {"band_gap_eV": 0.94, "gap_type": "indirect", "valence_top_at": "zone-boundary point k = (0, 1, 0)", "conduction_bottom_at": "near k = (0.33, 1, 0)", "least_direct_gap_eV": 1.04, "least_direct_gap_at": "Γ", "band_gap_with_spin_orbit_eV": 0.83, "least_direct_gap_with_spin_orbit_eV": 1.03}, "ground_state": {"method": "r²SCAN+rVV10", "program": "dft", "energy_above_hull_meV_per_atom": 0, "band_gap_eV": 0.4, "band_gap_with_spin_orbit_eV": 0.25, "magnetic_order": "none"}, "run_times": {"this_property": ["HSE06 single point with band energies, 3 runs (12 atoms): from 63 s (12 k-points, bands at 4 k-points) to 4.2 min (48 k-points, bands at 1 k-point) on 16 vCPUs, summing to 9.1 min.", "HSE06 single point, 3 runs (12 atoms): from 45 s (12 k-points) to 4.2 min (48 k-points) on 16 vCPUs, summing to 7.1 min.", "HSE06+SOC single point with band energies (12 atoms, 48 k-points, bands at 1 k-point): 39 min on 32 vCPUs (Intel Xeon).", "Together these used 25 vCPU-hours."]}}